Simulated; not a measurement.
{"material": "amorphous Hf₃₃La₂₆Al₂₄Y₁₇ oxide", "nominal_atomic_percent": {"Al": 9.01, "Hf": 12.38, "La": 9.76, "O": 62.48, "Y": 6.38}, "how_its_cells_were_made": "The learned potential PET-MAD-S 1.6 cooled 6 melts of about 100 atoms (starting temperature 4200 to 4500 K) at 91 to 99 K/ps, with its pressure corrected to DFT's, to 45% of their starting temperature, and then to 300 K in a few ps. VASP, in r²SCAN+rVV10 without spin, then relaxed each glass's atoms and volume at 0 K. Springs kept the hot anions from pairing. So fast a quench leaves more disorder than a real glass has, and the composition may really crystallise or unmix.", "cells": 6, "density": {"method": "The volume that VASP's r²SCAN+rVV10 gave after the learned potential's quench.", "known_error": "It was 4% from the measured density (root mean square) in 45 oxide glasses and dense films.", "g_per_cm3": 6.58}, "thermal_conductivity": {"method": "Calculated by the harmonic theory of Allen and Feldman, in r²SCAN+rVV10 without spin, by our plane-wave PAW DFT code. That relaxed each cell's atoms again at its volume, to 0.003 eV/Å, and found its force constants by perturbation theory, at 500 eV and Γ. They were interpolated to 4×4×4 wavevectors, with the long-ranged forces of the Born charges. A mode's diffusivity sums its couplings to the others by the heat flux, and we gave that sum's delta function a Gaussian's standard deviation of 1.1 meV, which is four spacings of the lower half of the modes. The modes have Bose–Einstein statistics, and the structure is frozen at every temperature. Anharmonicity, the long free paths of sound waves, any electrons' heat and a film's interfaces are left out.", "known_error": "It usually reads low, and it failed its check on films. For about 55 bulk oxide glasses at room temperature, it gave a median 0.8 of the measured value, and 0.65 to 1.1 for eight in ten. About a quarter of those were measured as diffusivities, which we multiplied by our own heat capacities. For 19 oxide and nitride films the median was 0.8 too, but that range was 0.5 to 1.6, and it predicted the changes between one laboratory's films no better than assuming none. In–Zn and In–Ga–Zn oxides read 0.45 to 0.75, and no oxide of Hf or Zr could be checked. Other temperatures are nearly unchecked, and the cold values can be much lower still, as Si₃N₄'s was at 100 K.", "numerical_tests": "In tests on three to fourteen oxide cells each, other k-points, a higher cutoff or HSE06 moved the value at 300 K by under 2%. Twice the atoms moved Al₂O₃'s by 2%, and SiO₂'s by −1 ± 8%. VASP's force constants, with our own sum, agreed within 3% in two cells.", "cautions": ["Some of these results are doubtful; see the notes after them."], "at_300_k_w_per_m_k": 0.79, "its_standard_error_over_the_cells": 0.009, "by_cell_at_300_k_w_per_m_k": {"1": 0.774, "2": 0.82, "3": 0.819, "4": 0.78, "5": 0.777, "6": 0.77}, "thermal_diffusivity_at_300_k_mm2_per_s": 0.339, "by_temperature_w_per_m_k": {"100 K": 0.398, "150 K": 0.548, "200 K": 0.657, "250 K": 0.735, "300 K": 0.79, "400 K": 0.857, "500 K": 0.895, "600 K": 0.917}, "notes_on_the_results": {"cautions": ["In cells 3 and 5, some interpolated modes away from Γ are imaginary, and are left out."]}}, "minimum_thermal_conductivity": {"method": "Cahill and Pohl's formula, for comparison, with the speeds of sound from Voigt's averages of VASP's r²SCAN+rVV10 elastic constants. For those a learned potential proposed how the ions follow a strain.", "known_error": "For about 75 oxides and nitrides, the value at 300 K was a median 1.0 times the measured one, and 0.7 to 1.6 for eight in ten. Such cells' Young's moduli average about a fifth under the measured ones, so the speeds are probably a tenth low.", "longitudinal_and_transverse_speeds_km_per_s": [5.07, 2.6], "at_300_k_w_per_m_k": 0.9, "at_high_temperature_w_per_m_k": 1.0}, "thermodynamics": {"method": "Our harmonic sums over the same r²SCAN+rVV10 modes of our DFT code, at constant volume.", "known_error": "They weren't checked against measurements. They leave out anharmonicity, expansion, the glass transition and the configurational entropy.", "heat_capacity_j_per_g_k": {"100 K": 0.152, "150 K": 0.225, "200 K": 0.282, "250 K": 0.324, "300 K": 0.354, "400 K": 0.393, "500 K": 0.415, "600 K": 0.429}, "vibrational_entropy_at_300_k_j_per_k_and_mole_of_atoms": 20.7, "zero_point_energy_mev_per_atom": 66.6}, "vibrations": {"method": "Our sums over the same harmonic r²SCAN+rVV10 modes and Allen–Feldman diffusivities of our DFT code, with the cells pooled. A participation ratio is 1 where all atoms share a mode's energy equally.", "known_error": "They weren't checked against measurements. In four cells of various glasses, VASP's wavenumbers agreed within about 5 cm⁻¹ (root mean square). So small a cell describes the lowest band poorly, and overstates a localised mode's participation ratio.", "columns": ["per cent of the modes", "their mean diffusivity in mm²/s", "per cent of the conductivity at 300 K", "their mean participation ratio at Γ", "per cent of the infrared intensity at Γ, by the Born charges of every cell"], "by_wavenumber_per_cm": {"0 to 50": [2.0, 0.824, 6.3, 0.16, 0.2], "50 to 100": [8.2, 0.479, 15.1, 0.22, 1.2], "100 to 150": [10.2, 0.388, 14.8, 0.27, 2.5], "150 to 200": [9.3, 0.332, 11.3, 0.35, 4.8], "200 to 250": [8.4, 0.285, 8.4, 0.39, 7.3], "250 to 300": [7.7, 0.29, 7.5, 0.38, 12.3], "300 to 350": [7.5, 0.305, 7.3, 0.37, 12.4], "350 to 400": [7.4, 0.317, 7.0, 0.36, 10.6], "400 to 450": [6.9, 0.314, 6.0, 0.35, 9.9], "450 to 500": [6.5, 0.303, 5.0, 0.33, 7.9], "500 to 550": [5.2, 0.302, 3.7, 0.3, 6.3], "550 to 600": [4.4, 0.292, 2.8, 0.28, 5.1], "600 to 650": [3.5, 0.252, 1.7, 0.24, 4.1], "650 to 700": [3.8, 0.21, 1.4, 0.22, 4.6], "700 to 750": [3.5, 0.181, 1.0, 0.15, 3.8], "750 to 800": [2.7, 0.167, 0.6, 0.13, 3.1], "800 to 850": [1.5, 0.117, 0.2, 0.08, 1.8], "850 to 900": [0.9, 0.068, 0.1, 0.04, 1.1], "900 to 950": [0.4, 0.031, 0.0, 0.03, 0.8]}}, "dielectric_response": {"method": "Perturbation theory in r²SCAN+rVV10 by our DFT code, on a shifted 2×2×2 mesh, with the ions' part from the harmonic modes at Γ. One soft mode can dominate that part in a cell, so these are medians over every cell.", "known_error": "These weren't themselves checked against measurements. In 356 oxide cells both constants were a median 2% above those of a method in VASP, whose static constant erred by about 25% against measured oxides. That one was 1.6 to 1.8 times too high for five of nine films with much La or Zr, and only 0.4 to 0.6 of the four highest measured constants, those of Nb₂O₅, SrTa₂O₆, LaLuO₃ and a bismuth borate.", "electronic_dielectric_constant": 3.9, "static_dielectric_constant": 18.8, "mean_born_charges_e": {"Al": 2.79, "Hf": 4.71, "La": 4.13, "O": -2.36, "Y": 3.81}}, "run_times": ["r²SCAN+rVV10 relaxation, perturbation theory with a field and Allen–Feldman sums in our DFT code, 6 runs (96 to 101 atoms): 617 to 768 s each on 16 vCPUs (AMD EPYC)."]}